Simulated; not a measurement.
{"series": "The ions of MBr2(CO)3, in the gas", "what_changes": "the central atom, M", "about": "These values are gathered from the members' own records, and the series may have further members that aren't given here. A pair of members is compared in the methods that have both. The methods disagree on it if two put it in opposite orders, each by more than any stated margin, and it's otherwise too close to tell if one is within that margin. Signs are counted likewise. A percentage is null where the mean size is within the margin. Agreement between methods doesn't show that they're right.", "quantities": [{"quantity": "the vertical ionisation energy, in eV", "methods_and_checks": ["Single points in PySCF, in a triple-zeta basis with diffuse functions (quadruple zeta for CCSD(T)), on ωB97X-D3(BJ) structures, with a shared spin–orbit shift and, unless the value is vertical, zero-point energy. A member may never have been made. The check that follows covers only the members that are marked as within it. On 24 measured vertical ionisation energies of transition metals' compounds (d⁰ and d¹⁰ halides and oxides, metallocenes and two carbonyls), ωB97M-V is off by a mean of 0.22 eV (2.3%), which passes the limit of 5% that was set beforehand, as do its trends."], "members": [{"member": "MoBr2(CO)3", "note": "The methods disagree on the spin of MoBr2(CO)3: the triplet is lower in ωB97M-V, by up to 0.08 eV. The relaxed MoBr2(CO)3 is taken as the singlet in every method.", "ωB97M-V": 8.67, "PBE0-D3(BJ)": 8.63, "r²SCAN-D4": 8.56, "B2GP-PLYP-D3(BJ)": 8.66}, {"member": "RuBr2(CO)3", "ωB97M-V": 9.27, "PBE0-D3(BJ)": 9.15, "r²SCAN-D4": 9.04, "B2GP-PLYP-D3(BJ)": 9.34}], "agreement": {"margin": 0.05, "all methods": {"on_each_member's_sign": {"agree": 2, "disagree": 0}, "on_each_pair's_order": {"agree": 1, "disagree": 0}}, "PBE0-D3(BJ) against ωB97M-V": {"on_each_member's_sign": {"agree": 2, "disagree": 0}, "on_each_pair's_order": {"agree": 1, "disagree": 0}, "mean_difference": -0.08, "mean_absolute_difference_as_percent_of_the_mean_size": 0.9, "mean_absolute_difference_in_changes_between_members_as_percent_of_their_mean_size": 13.3}, "r²SCAN-D4 against ωB97M-V": {"on_each_member's_sign": {"agree": 2, "disagree": 0}, "on_each_pair's_order": {"agree": 1, "disagree": 0}, "mean_difference": -0.17, "mean_absolute_difference_as_percent_of_the_mean_size": 1.9, "mean_absolute_difference_in_changes_between_members_as_percent_of_their_mean_size": 20.0}, "B2GP-PLYP-D3(BJ) against ωB97M-V": {"on_each_member's_sign": {"agree": 2, "disagree": 0}, "on_each_pair's_order": {"agree": 1, "disagree": 0}, "mean_difference": 0.03, "mean_absolute_difference_as_percent_of_the_mean_size": 0.4, "mean_absolute_difference_in_changes_between_members_as_percent_of_their_mean_size": 13.3}}}, {"quantity": "the adiabatic ionisation energy, in eV", "methods_and_checks": ["Single points in PySCF, in a triple-zeta basis with diffuse functions (quadruple zeta for CCSD(T)), on ωB97X-D3(BJ) structures, with a shared spin–orbit shift and, unless the value is vertical, zero-point energy. A member may never have been made. Each ion has the lowest form that any start reached. Other isomers weren't searched for, and may lie lower. The check that follows covers only the members that are marked as within it. On 23 measured adiabatic ionisation energies of transition metals' compounds (small oxides, carbonyls, Cp compounds and three monofluorides), ωB97M-V is off by a mean of 0.22 eV (2.9%), which passes the limit of 5% that was set beforehand, as do its trends."], "members": [{"member": "MoBr2(CO)3", "note": "The methods disagree on the spin of MoBr2(CO)3: the triplet is lower in ωB97M-V, by up to 0.08 eV. The relaxed MoBr2(CO)3 is taken as the singlet in every method.", "ωB97M-V": 8.01, "PBE0-D3(BJ)": 8.29, "r²SCAN-D4": 8.36, "B2GP-PLYP-D3(BJ)": 8.21}, {"member": "RuBr2(CO)3", "ωB97M-V": 8.83, "PBE0-D3(BJ)": 8.81, "r²SCAN-D4": 8.9, "B2GP-PLYP-D3(BJ)": 8.96}], "agreement": {"margin": 0.05, "all methods": {"on_each_member's_sign": {"agree": 2, "disagree": 0}, "on_each_pair's_order": {"agree": 1, "disagree": 0}}, "PBE0-D3(BJ) against ωB97M-V": {"on_each_member's_sign": {"agree": 2, "disagree": 0}, "on_each_pair's_order": {"agree": 1, "disagree": 0}, "mean_difference": 0.13, "mean_absolute_difference_as_percent_of_the_mean_size": 1.8, "mean_absolute_difference_in_changes_between_members_as_percent_of_their_mean_size": 36.6}, "r²SCAN-D4 against ωB97M-V": {"on_each_member's_sign": {"agree": 2, "disagree": 0}, "on_each_pair's_order": {"agree": 1, "disagree": 0}, "mean_difference": 0.21, "mean_absolute_difference_as_percent_of_the_mean_size": 2.5, "mean_absolute_difference_in_changes_between_members_as_percent_of_their_mean_size": 34.1}, "B2GP-PLYP-D3(BJ) against ωB97M-V": {"on_each_member's_sign": {"agree": 2, "disagree": 0}, "on_each_pair's_order": {"agree": 1, "disagree": 0}, "mean_difference": 0.165, "mean_absolute_difference_as_percent_of_the_mean_size": 2.0, "mean_absolute_difference_in_changes_between_members_as_percent_of_their_mean_size": 8.5}}}, {"quantity": "the adiabatic electron affinity, in eV", "methods_and_checks": ["Single points in PySCF, in a triple-zeta basis with diffuse functions (quadruple zeta for CCSD(T)), on ωB97X-D3(BJ) structures, with a shared spin–orbit shift and, unless the value is vertical, zero-point energy. A member may never have been made. Each ion has the lowest form that any start reached. Other isomers weren't searched for, and may lie lower. The check that follows covers only the members that are marked as within it. On 36 measured adiabatic electron affinities of transition metals' compounds (mostly oxides and carbonyls, with only two halides), ωB97M-V is off by a mean of 0.20 eV (9.8%), which passes the limit of 12% that was set beforehand, as do its trends."], "members": [{"member": "MoBr2(CO)3", "note": "The methods disagree on the spin of MoBr2(CO)3: the triplet is lower in ωB97M-V, by up to 0.08 eV. The relaxed MoBr2(CO)3 is taken as the singlet in every method.", "ωB97M-V": 3.21, "PBE0-D3(BJ)": 3.3, "r²SCAN-D4": 3.36, "B2GP-PLYP-D3(BJ)": 3.33}, {"member": "RuBr2(CO)3", "ωB97M-V": 2.84, "PBE0-D3(BJ)": 2.87, "r²SCAN-D4": 2.93, "B2GP-PLYP-D3(BJ)": 2.93}], "agreement": {"margin": 0.05, "all methods": {"on_each_member's_sign": {"agree": 2, "disagree": 0}, "on_each_pair's_order": {"agree": 1, "disagree": 0}}, "PBE0-D3(BJ) against ωB97M-V": {"on_each_member's_sign": {"agree": 2, "disagree": 0}, "on_each_pair's_order": {"agree": 1, "disagree": 0}, "mean_difference": 0.06, "mean_absolute_difference_as_percent_of_the_mean_size": 2.0, "mean_absolute_difference_in_changes_between_members_as_percent_of_their_mean_size": 16.2}, "r²SCAN-D4 against ωB97M-V": {"on_each_member's_sign": {"agree": 2, "disagree": 0}, "on_each_pair's_order": {"agree": 1, "disagree": 0}, "mean_difference": 0.12, "mean_absolute_difference_as_percent_of_the_mean_size": 4.0, "mean_absolute_difference_in_changes_between_members_as_percent_of_their_mean_size": 16.2}, "B2GP-PLYP-D3(BJ) against ωB97M-V": {"on_each_member's_sign": {"agree": 2, "disagree": 0}, "on_each_pair's_order": {"agree": 1, "disagree": 0}, "mean_difference": 0.105, "mean_absolute_difference_as_percent_of_the_mean_size": 3.5, "mean_absolute_difference_in_changes_between_members_as_percent_of_their_mean_size": 8.1}}}, {"quantity": "the peak of the total cross section for ionisation by electrons, in Å²", "methods_and_checks": ["The binary-encounter-Bethe (BEB) model, on PySCF's Hartree–Fock orbitals with its threshold moved to DFT's ionisation energy, or on G₀W₀'s levels from ωB97X-D3(BJ). Both have core potentials beyond Ne. On 1 measured peak cross section of a transition metal's compound, BEB on Hartree–Fock's levels is off by 0.30 Å² (2.0%), but that is too few to judge."], "members": [{"member": "MoBr2(CO)3", "note": "The methods disagree on the spin of MoBr2(CO)3: the triplet is lower in ωB97M-V, by up to 0.08 eV. The relaxed MoBr2(CO)3 is taken as the singlet in every method.", "BEB on Hartree–Fock's levels": 19.2, "BEB on G₀W₀'s levels": 22.4}, {"member": "RuBr2(CO)3", "BEB on Hartree–Fock's levels": 19.5, "BEB on G₀W₀'s levels": 22.8}], "agreement": {"BEB on G₀W₀'s levels against BEB on Hartree–Fock's levels": {"on_each_member's_sign": {"agree": 2, "disagree": 0}, "on_each_pair's_order": {"agree": 1, "disagree": 0}, "mean_difference": 3.25, "mean_absolute_difference_as_percent_of_the_mean_size": 16.8, "mean_absolute_difference_in_changes_between_members_as_percent_of_their_mean_size": 33.3}}}, {"quantity": "the mean static electronic polarisability, in Å³", "methods_and_checks": ["ωB97M-V without its VV10 term, in PySCF, with all electrons in x2c-TZVPPall and diffuse functions. The polarisability is the electronic part alone, from the dipole in small static fields. The check that follows covers only the members that are marked as within it. On 16 measured polarisabilities (of hydrides, halides, three metallocenes and OsO4), ωB97M-V is off by a mean of 0.31 Å³ (3.6%), which passes the limit of 6% that was set beforehand, as do its trends."], "members": [{"member": "MoBr2(CO)3", "note": "The methods disagree on the spin of MoBr2(CO)3: the triplet is lower in ωB97M-V, by up to 0.08 eV. The relaxed MoBr2(CO)3 is taken as the singlet in every method.", "ωB97M-V": 20.1}, {"member": "RuBr2(CO)3", "ωB97M-V": 18.9}]}]}